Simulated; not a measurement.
{"formula": "Li2CeNdO2Te2", "space_group": "P4mm", "property": "refractive index and optical absorption", "method": {"name": "r²SCAN by independent particles, moved to HSE06's gap, without excitons, local fields, phonons or spin–orbit coupling", "program": "our DFT code", "known_error": "We have no test on magnets or with 4f electrons held in the core, and in our tests on 54 other crystals with direct gaps over 1.2 eV, it missed the refractive index measured below the gap by 3% on average."}, "notes": ["Spin–orbit coupling, which is left out, splits a partly filled f shell, and may change the gap and this spectrum markedly.", "Spin–orbit coupling, which is left out, may lower the onsets.", "The onsets share the error of HSE06's gap. We have no test on such magnets, and in our tests on 44 magnetic insulators of 3d metals HSE06 missed the measured gap by 0.7 eV on average.", "The remaining notes are on the crystal's structure and ground state.", "Nd is calculated as trivalent, with its 4f electrons held in the core, so their moment and levels are left out. Its PAW file is pslibrary's, regenerated with an added f projector that was set by agreement with VASP.", "r²SCAN leaves the 4f electron of trivalent Ce at the Fermi level, which can make an insulator a metal. A partly filled 4f shell has several states in r²SCAN, and a calculation can end in one that is up to 0.1 eV per atom above the lowest.", "With spin–orbit coupling a gap in r²SCAN is usually too narrow, so it needn't be nearer the real one than the gap without.", "The ground state's values with spin–orbit coupling are our DFT code's without it, plus the changes that VASP finds in r²SCAN, since our DFT code can't add it with our PAW files that hold 4f electrons in the core.", "r²SCAN can choose the wrong magnetic order, or give one to a crystal that really has none."], "caution": "Some of these results are doubtful; see the notes after them.", "structure": {"cell": {"a": 4.18, "c": 9.635}, "sites": [["Li", "2c", 0.5, 0, 0], ["Ce", "1a", 0, 0, 0.3831], ["Nd", "1b", 0.5, 0.5, 0.6171], ["O", "2c", 0.5, 0, 0.5002], ["Te", "1a", 0, 0, 0.8144], ["Te", "1b", 0.5, 0.5, 0.1825]], "relaxed_in": "r²SCAN", "starting_structure": "a calculated one from the Open Quantum Materials Database"}, "values": {"refractive_index_at_long_wavelengths": 2.23, "electronic_permittivity": 4.96, "refractive_index_at_589_nm": 2.3, "refractive_index_at_589_nm_by_polarisation": {"across c": 2.33, "along c": 2.25}, "birefringence_at_long_wavelengths": 0.073, "birefringence_at_589_nm": 0.087, "abbe_number": null, "onset_of_direct_absorption_at_1_per_μm_eV": 2.85, "onset_above_band_gap_eV": 0.2, "onset_of_direct_absorption_at_10_per_μm_eV": 5.13, "direct_absorption_at_589_nm_per_μm": 0, "efficiency_of_an_ideal_solar_cell_0.5_μm_thick_by_direct_absorption_percent": 3.9}, "ground_state": {"method": "r²SCAN", "program": "our DFT code", "energy_above_hull_meV_per_atom": 12, "magnetic_order_without_the_4f_moments_of_Nd": "antiferromagnetic", "kind_of_order_is_decided_in_this_method": false}, "notes_on_the_results": {"notes": ["Every transition is moved up by 1.80 eV, which makes the least direct gap 2.68 eV, as in HSE06. The band gap in HSE06 is 2.65 eV, and without phonons nothing is absorbed between the two.", "The transition across r²SCAN's least direct gap is forbidden or nearly so: its Kane energy 2|p|²/m is under 0.01 eV. The first transition at that point whose mean Kane energy is 1 eV or more lies 2.70 eV higher.", "Some polarisation reaches 1 per μm at 2.77 eV, but from 3.79 to 4.17 eV none does, and only at 4.37 eV do they all. By axis, it is first reached at 2.82 eV across c and 4.37 eV along c. In between, the strongest absorption falls back to 0.43 per μm, at 4.04 eV.", "Up to 10 eV, the mean ε₂, smoothed by 0.1 eV, has peaks of 0.62 at 4.4 eV, 8.9 at 6.2 eV and 11 at 7.7 eV.", "The mean index rises by 0.0621 from 656 to 486 nm, for an Abbe number of 21.0, which doesn't count, since the crystal absorbs at or near those wavelengths.", "Sunlight (AM1.5G) offers 4.5 mA/cm² above the band gap of 2.65 eV, of which a film 500 nm thick on a mirror, with no reflection at its front, absorbs 1.8. With only the radiative loss of a perfect absorber with that gap, a film's efficiency would be 3.9%. That is as uncertain as the absorption near the edge.", "The shift exceeds the gap that it corrects, so the strength of the absorption near the edge is uncertain. Where that absorption is strong, the index is uncertain too, even at long wavelengths. In a magnet one shift for all transitions is crude, and those within an ion's own shell, which colour many such crystals, are missing. Its magnetic order, with its orbitals, has less symmetry than the given structure, and so adds to any difference between polarisations. Domains, or warmth, would average that part out. If p, d or f levels of Te form a band edge, spin–orbit coupling mixes them, which can brighten a weak or forbidden transition, though not one that parity forbids, and can shrink the spread between polarisations. The 4f electrons of Nd are held in the core, so every transition from or to them is missing, and the real crystal can absorb light below these onsets. r²SCAN misplaces the f levels of Ce, so the transitions from or to them are unreliable.", "The order of its spins splits polarisations that the given structure makes alike, so the spread of the onsets is unsure, and the birefringence may owe something to that order.", "A weaker band lies below the main absorption, and the onset at 1 per μm may be either's.", "The remaining notes are on the crystal's structure and ground state.", "The magnetic order is undecided, since the states that were compared may fill their orbitals differently.", "The ground state's band edges weren't searched for again with spin–orbit coupling, so its gap with that may be too wide.", "Beside the open 4f shell of trivalent Ce, the gap in r²SCAN usually opens at the 4f levels, and one of this size was typically a third of HSE06's in our tests."]}, "run_times": {"this_property": ["Our DFT code, HSE06 single point with band energies (32 atoms, 3×3×3 k-mesh, bands at 8 k-points, spin-polarised): 94 min on 32 vCPUs (Intel Xeon).", "Our DFT code, r²SCAN single point with independent-particle optics, 2 runs (32 atoms, 72 k-points, spin-polarised): 77 min (1 k-point for the optics, 113 empty bands) and 78 min (196 empty bands, k·p interpolation between the k-points) on 16 vCPUs (Intel Xeon).", "Together these used 91 vCPU-hours."]}}